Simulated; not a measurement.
{"formula": "NaGaWO5", "space_group": "C2/c", "property": "band gap", "method": {"name": "HSE06, without phonons or spin–orbit coupling, but for the values that name the coupling", "program": "dft", "known_error": "In our tests on 25 oxides of early transition metals to which it gave 2 to 4 eV, HSE06 missed the measured gap, mostly an edge of absorption, by 0.4 eV on average, and was usually too wide."}, "notes": ["The change that spin–orbit coupling makes to the gap is from HSE06 made self-consistent with it."], "structure": {"cell": {"a": 6.8, "b": 8.988, "c": 7.375, "beta": 114.93}, "sites": [["Na", "4e", 0, 0.3269, 0.25], ["Ga", "4e", 0, 0.6867, 0.25], ["W", "4a", 0, 0, 0], ["O", "4e", 0, 0.06, 0.25], ["O", "8f", 0.0975, 0.1953, 0.6031], ["O", "8f", 0.2078, 0.4408, 0.9133]], "relaxed_in": "r²SCAN", "starting_structure": "a calculated one from the Alexandria database"}, "values": {"band_gap_eV": 3.89, "gap_type": "direct", "valence_top_at": "Γ", "conduction_bottom_at": "Γ", "least_direct_gap_eV": 3.89, "band_gap_with_spin_orbit_eV": 3.82, "least_direct_gap_with_spin_orbit_eV": 3.82}, "ground_state": {"method": "r²SCAN", "program": "dft", "energy_above_hull_meV_per_atom": 36, "band_gap_eV": 2.9, "band_gap_with_spin_orbit_eV": 2.83, "magnetic_order": "none"}, "run_times": {"this_property": ["HSE06 single point with band energies (16 atoms, 48 k-points, bands at 3 k-points): 12 s on 16 vCPUs (AMD EPYC).", "HSE06 single point (16 atoms, 3×3×3 k-mesh): 20 s on 16 vCPUs (Intel Xeon).", "HSE06+SOC single point (16 atoms, 3×3×3 k-mesh): 73 s on 16 vCPUs (Intel Xeon).", "Together these used 28 vCPU-minutes."]}}